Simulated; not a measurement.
{"formula": "HfZr2NbZn8", "space_group": "R3m", "property": "magnetic moments under pressure", "method": {"name": "r²SCAN, from cells of slightly less and more volume with the shape and atoms relaxed, at 0 K", "program": "dft", "known_error": "In our tests of r²SCAN on three strongly magnetic metals, the net moment's fall with pressure was within 12% of the measured one in two of them, but three times too small in YFe₂, and in 29 crystals whose d ln m/d ln V was 1 or more, another meta-GGA found no magnetic order in half, and typically differed by a factor of two in the rest."}, "notes": ["The values leave out spin–orbit coupling.", "The remaining notes are on the crystal's structure and ground state.", "r²SCAN can give a metal moments that are too large, or that the real one lacks, and can choose the wrong order."], "structure": {"cell": {"a": 5.147, "c": 25.072}, "sites": [["Hf", "3a", 0, 0, 0], ["Zr", "3a", 0, 0, 0.1257], ["Zr", "3a", 0, 0, 0.5024], ["Nb", "3a", 0, 0, 0.6242], ["Zn", "3a", 0, 0, 0.313], ["Zn", "3a", 0, 0, 0.8131], ["Zn", "9b", 0.1659, 0.8341, 0.8985], ["Zn", "9b", 0.1682, 0.8318, 0.3945]], "relaxed_in": "r²SCAN", "starting_structure": "a calculated one, made by putting other elements into a structure from the Materials Project or the Crystallography Open Database and relaxing it with the learned potential PET-OMat"}, "values": {"log_moment_slope_with_log_volume": 0.81, "hydrostatic_bulk_modulus_GPa": 124}, "ground_state": {"method": "r²SCAN", "program": "dft", "energy_above_hull_meV_per_atom": 13, "magnetic_order": "antiferromagnetic"}, "notes_on_the_results": {"notes": ["With 2% less and more volume (steps of 0.02 in ln V), and the shape and atoms relaxed, in the same magnetic order, the pressure changes by +2.59 and −2.37 GPa, which is a bulk modulus of 124 GPa. Each 1% of volume changes a by 0.33% and c by 0.33%.", "The integral of the spin density's size, which is 0.27 μB per atom, changes by −1.61% when squeezed and by +1.64% when stretched, so d ln m/d ln V is 0.81."]}, "run_times": {"this_property": ["r²SCAN relaxation in a fixed cell, 5 runs (24 atoms, 256 k-points, spin-polarised): from 38 s (1 step) to 2.8 min (4 steps) on 16 vCPUs, summing to 7.3 min."]}}